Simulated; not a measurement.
{"formula": "Si2ON2", "space_group": "Cmc2_1", "property": "point defect", "of": {"defect": "Mo on Si's site"}, "method": {"name": "HSE06 supercell at one k-point, with the atoms relaxed from where r²SCAN left them after a search in PBEsol, and corrected for its size, with r²SCAN's changes of energy in a larger supercell of 160 atoms", "program": "VASP 6.6.1, with our DFT code for the band gap and the permittivities, and pydefect 0.10.1 for the correction", "known_error": "Twelve levels of V to Ni in five semiconductors, none an oxide or halide, lay 0.2 eV too near the valence band on average and up to 0.75; those tests had no larger supercell, no relaxation in the hybrid and no 4d or 5d guest. This method failed a later check on impurities of many sorts, though it would have passed without the cases in Ge. It missed 11 of 52 measured levels, and we allowed at most a fifth. With each missed one put at a band edge, it was off by 17% of the gap on average, and a guess of mid-gap by 24%. That leaves out 54 more, which it hadn't settled or hadn't been run for. Of the 33 in hosts other than Ge it missed 2, and was off by 9%, against that guess's 24%."}, "notes": ["Charges from +2 to −4 were calculated, in a supercell of 80 atoms whose images lie 10.5 Å apart. There, at one mean-value k-point, away from Γ, VASP relaxed 48 defect structures with PBEsol, and then, with r²SCAN, the best at each charge that the defect held. A relaxation stops, often at its first step in the second functional, once it is predicted to gain under 4 meV more in the first or 8 meV in the second, and that gain is counted. One that runs out of steps may have up to 50 meV left. The size correction (after Kumagai and Oba) uses a static permittivity of 5.3 to 6.4 by axis.", "Where Mo has a partly filled d or f shell, its levels are less sure, since its starting structures and spins come from semilocal functionals, and a hybrid too can misplace such a shell.", "Each charge's spin was chosen at a k-point that splits degenerate levels, and in PBEsol unless another came close there, so a higher one may be the true one. Only the nearest neighbours are listed, so longer bonds may be left out.", "The remaining notes are on the crystal's structure and ground state.", "The gap in r²SCAN is typically 20 to 30% too narrow, by our tests."], "caution": "Some of these results are doubtful; see the notes after them.", "structure": {"cell": {"a": 8.885, "b": 5.501, "c": 4.856}, "sites": [["Si", "8b", 0.1768, 0.1506, 0], ["O", "4a", 0, 0.2108, 0.0513], ["N", "8b", 0.2183, 0.1241, 0.6552]], "relaxed_in": "r²SCAN", "starting_structure": "a measured one from the Crystallography Open Database"}, "values": {"host_band_gap_eV": 6.59, "stable_charges": [2, 1, 0, -1, -2, -3], "transition_levels": [{"charges": "+2/+1", "above_valence_band_eV": 0.88, "below_conduction_band_eV": 5.71}, {"charges": "+1/0", "above_valence_band_eV": 2.32, "below_conduction_band_eV": 4.26}, {"charges": "0/-1", "above_valence_band_eV": 4.82, "below_conduction_band_eV": 1.77}, {"charges": "-1/-2", "above_valence_band_eV": 5.55, "below_conduction_band_eV": 1.03}, {"charges": "-2/-3", "above_valence_band_eV": 5.8, "below_conduction_band_eV": 0.78}], "capture_of_a_carrier": {"charge_before": 1, "captures": "electron", "zero_phonon_line_eV": 4.26, "relaxation_energy_eV": 0.93, "mean_phonon_energy_meV": 109, "huang_rhys_factor": 8.5, "classical_barrier_to_nonradiative_capture_eV": 2.98, "emission_peak_if_radiative_eV": 3.33, "emission_width_at_300_K_eV": 0.76}}, "ground_state": {"method": "r²SCAN", "program": "our DFT code", "energy_above_hull_meV_per_atom": 0, "magnetic_order": "none"}, "notes_on_the_results": {"notes": ["VASP then relaxed the perfect cell and seven of the defect's structures in HSE06, on the same lattice. The perfect cell's atoms moved by up to 0.03 Å, which gained 0.02 eV, and the defect's structures were given the same moves beforehand. The valence-band top is the perfect cell's highest level, moved by r²SCAN's step from its k-point to the true top. The gap of 6.59 eV is HSE06's by our DFT code on r²SCAN's structure, less the 0.02 eV by which relaxing narrowed it at the cell's k-point.", "With r²SCAN, VASP also relaxed the states that are stable or nearly so in a larger supercell, of 160 atoms whose images lie 13.2 Å apart, and corrected them likewise. That changed their energies by −0.06 eV at +2, −0.04 eV at +1, −0.04 eV at 0, −0.02 eV at −1, −0.09 eV at −2 and −0.20 eV at −3. HSE06 wasn't run in that cell, and its energies at those charges are given the same changes. A still larger cell might move a level by up to as much again, either way.", "As the Fermi level rises through the gap, the defect's charge goes from +2 to +1, then 0, then −1, then −2, then −3. (+2/+1) lies 0.88 eV above the valence-band top and 5.71 eV below the conduction-band bottom. (+1/0) lies 2.32 eV above the valence-band top and 4.26 eV below the conduction-band bottom. (0/−1) lies 4.82 eV above the valence-band top and 1.77 eV below the conduction-band bottom. (−1/−2) lies 5.55 eV above the valence-band top and 1.03 eV below the conduction-band bottom. (−2/−3) lies 5.80 eV above the valence-band top and 0.78 eV below the conduction-band bottom.", "Counting from the valence-band top, the study from r²SCAN's energies, in HSE06's gap of 6.61 eV on r²SCAN's structure, has (+2/+1) at 1.15 eV; (+1/0) at 2.53 eV; (0/−2) at 5.17 eV; (−2/−3) at 5.79 eV.", "At a charge of +2, it has 1 O at 1.78 Å and 3 N at 1.81 Å, where Si had 1 O at 1.62 Å and 3 N at 1.72 Å. At a charge of +1, with one unpaired electron and 88% of the atoms' spin on one Mo, it has 1 O at 1.81 Å and 3 N at 1.87 Å, where Si had 1 O at 1.62 Å and 3 N at 1.72 Å. At a charge of 0, with two unpaired electrons and 91% of the atoms' spin on one Mo, it has 1 O at 1.84 Å and 3 N at 1.93 to 1.97 Å, where Si had 1 O at 1.62 Å and 3 N at 1.72 Å. At a charge of −1, with one unpaired electron and 93% of the atoms' spin on one Mo, it has 1 O at 1.87 Å and 3 N at 1.99 to 2.04 Å, where Si had 1 O at 1.62 Å and 3 N at 1.72 Å, and lies 0.3 Å off the site. At a charge of −2, with two unpaired electrons and 92% of the atoms' spin on one Mo, it has 1 O at 1.90 Å and 3 N at 1.98 to 2.13 Å, where Si had 1 O at 1.62 Å and 3 N at 1.72 Å, and lies 0.5 Å off the site, and one O atom has moved 1.3 Å off its site.", "The defect's own relaxation in HSE06 gained 0.01 eV at +2, 0.03 eV at +1, 0.03 eV at 0, 0.58 eV at −1, 0.01 eV at −2, 0.01 eV at −3 and 0.02 eV at −4.", "At a charge of +1 the defect can capture an electron from the conduction-band bottom, which frees 4.26 eV. The atoms then move, by 1.8 amu^½ Å in mass-weighted distance, and give 0.93 eV to phonons, so the emission peaks at 3.33 eV. Of that relaxation, 0.29 eV is the correction for the cell's size, mostly for the ions' polarisation beyond it. The motion and its forces are only those within the cell. By the forces that set off that motion, the phonons' mean energy is 109 meV, and so the Huang–Rhys factor is 8.5. That makes the band 0.75 eV wide at half its height in the cold, and 0.76 eV at 300 K. The two states' parabolas cross 3.0 eV up, which is the classical barrier to capture without light. Any error in HSE06's gap passes into these energies. Stiff modes rule the phonons' mean energy, so the Huang–Rhys factor is a lower bound. This isn't the light of a transition within Mo's own d or f shells, which wasn't calculated. In our one test, HSE06 put the emission of C in GaN 0.6 eV too low.", "HSE06 often makes so wide a gap too narrow, by a few tenths of an eV or, in the widest, by over 2 eV, so levels may lie further from one edge or both than is given, and one just inside the true gap may be missed.", "The functionals r²SCAN, HSE06 and DD-RSH-CAM agree that this defect can turn positive (a donor level) or negative (an acceptor level), but not on its charges: in r²SCAN it is stable at a charge of +2, +1, 0, −2 and −3; in HSE06 and DD-RSH-CAM at +2, +1, 0, −1, −2 and −3. A level counts here however deep it is, and needn't dope the crystal. Further charges may be stable in r²SCAN. Of the levels that can be compared, (+2/+1) differs most: r²SCAN, HSE06 and DD-RSH-CAM put it 17%, 13% and 19% of the way up their gaps, and differ by 6% of the gap. These results aren't independent: each hybrid starts from r²SCAN's structures and spins and tries no other charge, and r²SCAN takes HSE06's band edges.", "Across a series of dopants on Si's site in this crystal, r²SCAN, HSE06 and DD-RSH-CAM mostly agree on the trend of the levels that all three give as values. Among 9 dopants, 36 pairs of those levels have the same charges and lie at least 5% of the gap apart in some functional, and all three put 34 of these pairs in the same order. That leaves out any level that one of them doesn't settle, on which they may agree less. On whether a dopant can turn positive, negative, both or neither anywhere in the gap, they agree for 6 of the 7 whose stable charges all three give."]}, "run_times": {"this_property": ["Our DFT code, r²SCAN single point (10 atoms, 72 k-points): 4 s on 4 vCPUs (AMD EPYC).", "Our DFT code, HSE06 single point with band energies (10 atoms, 60 k-points, bands at 2 k-points): 28 s on 16 vCPUs (AMD EPYC).", "Our DFT code, r²SCAN single point with band energies (10 atoms, 180 k-points, bands at 4 k-points): 5 s on 4 vCPUs (AMD EPYC).", "Our DFT code, r²SCAN DFPT Γ-point phonons, permittivity and Born charges with their ground state (10 atoms, 72 k-points, further k-points of its own for the field's response): 14 s on 16 vCPUs (AMD EPYC).", "pydefect, finite-size charge corrections, 56 runs: 2 to 3 s each on 4 vCPUs (AMD EPYC), summing to 2.3 min.", "Its runs, timed or not, include those on the perfect crystal, and the semilocal search for the defect's structures."]}}